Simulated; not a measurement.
{"material": "amorphous SiO₂/largely crystalline HfO₂ with an oxide layer of 75% Th and 25% Mg", "family": "dipole layers between amorphous silica and largely crystalline hafnia", "design": {"dopant": "Th", "codopant": "Mg", "share": 25}, "added_cations_1e14_per_cm2": {"Mg": 1.81, "Th": 5.44}, "method": "Learned potentials made this structure. NEP89 quenched the two films, and PET-MAD relaxed them, and then, with every mass set to 25 u, melted the middle of the stack at 5000 K, held it at 3200 K for 4.5 ps, cooled it to 1400 K in 9 ps and then to 100 K, and relaxed it. r²SCAN at 500 eV (PAW, Γ point, dipole correction) then relaxed it for up to 12 steps, towards 0.12 eV/Å. Atoms tagged 0 stayed where the potentials put them, and those tagged 2 moved as one body. The undoped stacks' and crystalline oxides' values were calculated beforehand in the DFT code, with the same PAW files. A threshold shift is the vacuum step of a blank, which is the same stack with a layer of HfO₂, less this stack's.", "check_against_measurements": "This method missed its check: for six elements, differences between mean shifts were 0.32 V off, where 0.25 was allowed and predicting no change gives 0.44. That supports a large change's direction, and not its size. The other quantities are unchecked. No measured shift was compared for Th.", "limits": "There is no silicon channel, gate metal or fixed charge, and the layer was put at the interface by hand. The potentials have no explicit long-range electrostatics. PET-MAD's energies favour large dipoles more than r²SCAN's do, so it probably exaggerates differences between layers. The slab's free faces can set its gap. The melt's height is fixed by an assumed volume for each oxide, which the added thickness mostly repeats.", "note": "This is one small glass. Its step scatters from glass to glass by 0.6 to 1.2 V, depending on the layer, so only the mean of many is a prediction. A state's shares are as the DFT code divides it among the atoms, and another division would give other shares.", "zero_of_the_shifts": "The blank only adds HfO₂ to HfO₂, which should shift nothing, yet its vacuum step lies 0.26 ± 0.05 V from that of the stack with no layer, for an unknown cause. So the zero of these shifts is unsure by about that much, and those from the blank were mostly more negative than the measured ones.", "threshold_shift_of_all_cells_V": {"mean": -0.426, "standard_error": 0.066, "cells": 126, "mean_from_the_stack_with_no_layer": -0.151}, "r2SCAN": {"vacuum_step_hafnia_less_silica_eV": -0.577, "slab_gap_eV": 4.432, "highest_filled_state_shares": {"Si": 0.0, "O": 0.96, "Hf": 0.04, "Th": 0.0, "Mg": 0.0}, "lowest_empty_state_shares": {"Si": 0.0, "O": 0.41, "Hf": 0.54, "Th": 0.04, "Mg": 0.01}, "threshold_shift_V": -0.951, "largest_force_left_eV_per_angstrom": 0.057, "dopants": {"Mg": {"effective_coordination_number": 4.16, "oxygen_bond_angstrom": 2.004, "share_of_its_oxygens_on_Si": 0.33, "share_of_its_oxygens_on_Hf": 0.89}, "Th": {"effective_coordination_number": 5.67, "oxygen_bond_angstrom": 2.361, "share_of_its_oxygens_on_Si": 0.45, "share_of_its_oxygens_on_Hf": 0.58}}, "Si_O_Si_bridges": 39, "oxygens_on_one_Si": 18, "O_O_bonds": 0}, "structure_from_the_learned_potentials": {"cell_angstrom": [10.5, 10.5, 29.0], "elements": "Si O O O O O O O O O Si O Si O O Si Si Si O O O O Si O O O O O Si O O Si O O O Si Si O O O O O O O O Si O Si O O Si Si Si O Si Si Si Si O O Si O O Si O O O Si O O Si O O O Hf Hf Hf O O Hf Hf O O O O Hf O O O Hf O O Hf O O O Hf O O Hf Hf Hf O Hf O O O O Hf O Hf O O O Hf Hf O O O O Hf O Hf O Hf O O O O Hf O O O O O O O Hf O O O O Hf Hf Th O O O O O Th Th O Th Mg O O O Th O O O O Th Mg O", "tags": "1011111110001011000010010010010011111100010010001011111110001100110001112112111111112222111212121212212112212222211121222121221212221121112112221111111111111111111111", "positions_angstrom": [[6.711, 6.13, 13.727], [1.604, 3.578, 8.44], [8.915, 1.727, 9.394], [3.934, 2.944, 9.728], [7.604, 5.903, 12.356], [8.198, 9.772, 9.715], [6.728, 10.226, 12.218], [4.958, 5.466, 10.743], [5.808, 8.988, 10.24], [5.848, 6.997, 8.803], [1.526, 3.075, 6.907], [8.261, 9.441, 5.176], [8.425, 2.784, 10.567], [1.726, 1.472, 6.842], [1.652, 8.479, 12.874], [1.139, 9.796, 12.071], [8.939, 3.014, 5.822], [4.393, 4.19, 6.849], [9.164, 0.213, 7.299], [5.529, 4.785, 5.79], [4.923, 0.798, 10.458], [5.599, 0.946, 6.004], [9.341, 0.075, 5.681], [8.77, 0.838, 14.367], [7.541, 5.536, 7.36], [2.897, 3.779, 6.243], [5.239, 5.462, 13.401], [0.413, 10.182, 5.419], [8.28, 0.438, 8.619], [4.219, 7.514, 12.205], [4.138, 5.215, 8.082], [7.196, 8.347, 5.808], [8.683, 2.047, 12.006], [8.12, 8.248, 11.716], [2.035, 1.026, 9.323], [9.68, 1.391, 13.092], [1.855, 9.893, 9.262], [2.719, 5.326, 12.392], [1.435, 9.415, 7.659], [3.192, 10.084, 5.771], [8.231, 4.339, 5.118], [3.886, 8.464, 14.939], [5.116, 2.912, 7.545], [6.744, 0.899, 8.334], [8.291, 6.685, 9.654], [7.1, 5.345, 5.8], [7.702, 2.66, 6.846], [7.386, 6.855, 8.304], [3.258, 9.32, 9.917], [7.171, 6.848, 5.12], [2.368, 2.57, 9.631], [4.455, 6.152, 9.341], [5.155, 2.417, 10.741], [6.715, 2.87, 10.467], [4.709, 9.972, 9.578], [8.53, 6.72, 11.296], [7.238, 9.379, 10.962], [1.708, 10.411, 6.403], [7.702, 8.119, 7.337], [9.097, 1.572, 5.03], [5.339, 1.072, 15.603], [1.902, 4.331, 14.817], [4.488, 10.1, 8.0], [6.295, 1.896, 7.142], [0.844, 9.48, 10.453], [1.684, 3.155, 10.976], [5.653, 8.899, 5.826], [4.717, 10.113, 6.391], [10.487, 3.394, 6.333], [2.864, 6.487, 9.723], [4.254, 5.89, 12.16], [6.448, 7.728, 14.108], [4.66, 6.049, 23.97], [0.772, 6.176, 20.28], [1.4, 10.362, 16.92], [6.099, 9.552, 22.443], [8.584, 5.174, 16.612], [5.651, 7.696, 17.61], [0.846, 9.896, 20.376], [5.693, 8.634, 15.888], [9.476, 7.341, 19.624], [5.779, 10.328, 14.58], [6.28, 2.468, 20.213], [8.676, 9.117, 19.798], [2.218, 6.051, 23.918], [0.848, 2.551, 22.438], [9.91, 9.55, 23.97], [4.984, 0.802, 22.152], [0.931, 1.458, 18.232], [5.697, 0.831, 19.043], [8.943, 2.998, 19.598], [10.233, 7.801, 22.155], [1.896, 6.14, 18.356], [4.985, 7.8, 22.156], [10.011, 6.605, 15.506], [10.234, 4.302, 22.154], [8.414, 1.35, 16.319], [2.218, 2.551, 23.911], [7.224, 4.535, 17.843], [8.764, 4.299, 23.547], [6.101, 2.55, 22.448], [7.25, 4.228, 19.766], [9.91, 6.05, 23.969], [5.274, 7.626, 19.495], [6.103, 5.997, 20.253], [4.984, 4.299, 22.155], [2.26, 0.798, 21.956], [4.584, 2.664, 12.217], [0.849, 6.051, 22.444], [2.218, 9.554, 23.916], [3.512, 4.298, 23.544], [7.469, 2.553, 23.926], [7.512, 4.296, 21.963], [1.678, 1.343, 15.7], [0.037, 4.227, 19.788], [9.542, 8.292, 16.537], [7.512, 0.806, 21.963], [0.824, 2.425, 20.431], [7.511, 7.8, 21.962], [4.659, 9.55, 23.967], [3.512, 0.799, 23.541], [9.323, 3.113, 16.324], [6.098, 6.049, 22.445], [8.851, 5.509, 20.084], [3.513, 7.799, 23.545], [7.469, 9.554, 23.916], [7.419, 5.466, 15.017], [2.262, 4.302, 21.957], [2.472, 6.277, 16.535], [8.763, 7.8, 23.546], [9.912, 2.549, 23.967], [10.233, 0.8, 22.152], [7.584, 0.959, 18.213], [10.378, 4.987, 17.83], [4.659, 2.548, 23.97], [8.58, 7.024, 17.785], [3.946, 1.697, 19.163], [2.238, 1.031, 19.759], [7.469, 6.052, 23.918], [10.237, 10.43, 12.565], [0.55, 7.833, 18.364], [2.261, 7.8, 21.961], [0.849, 9.551, 22.442], [8.764, 0.8, 23.546], [1.027, 5.292, 10.49], [2.4, 0.344, 12.362], [7.845, 9.12, 15.814], [5.196, 0.106, 16.977], [9.832, 10.357, 17.195], [1.982, 4.191, 18.699], [4.296, 9.496, 12.88], [9.349, 0.675, 19.715], [10.114, 6.51, 11.568], [1.202, 3.317, 16.612], [7.647, 9.679, 13.861], [9.356, 4.101, 10.427], [4.089, 1.774, 14.934], [5.637, 9.576, 20.08], [1.754, 6.933, 14.6], [0.38, 2.363, 13.486], [6.616, 2.004, 15.87], [2.598, 9.919, 18.493], [3.359, 7.162, 19.327], [2.629, 2.686, 13.351], [2.028, 8.496, 19.819], [0.917, 8.797, 15.733]]}, "structure_after_r2SCAN": {"cell_angstrom": [10.5, 10.5, 29.0], "elements": "Si O O O O O O O O O Si O Si O O Si Si Si O O O O Si O O O O O Si O O Si O O O Si Si O O O O O O O O Si O Si O O Si Si Si O Si Si Si Si O O Si O O Si O O O Si O O Si O O O Hf Hf Hf O O Hf Hf O O O O Hf O O O Hf O O Hf O O O Hf O O Hf Hf Hf O Hf O O O O Hf O Hf O O O Hf Hf O O O O Hf O Hf O Hf O O O O Hf O O O O O O O Hf O O O O Hf Hf Th O O O O O Th Th O Th Mg O O O Th O O O O Th Mg O", "tags": "1011111110001011000010010010010011111100010010001011111110001100110001112112111111112222111212121212212112212222211121222121221212221121112112221111111111111111111111", "positions_angstrom": [[6.553, 6.368, 13.656], [1.604, 3.578, 8.44], [8.89, 1.732, 9.395], [3.909, 2.987, 9.715], [7.464, 6.02, 12.319], [8.179, 9.742, 9.665], [6.75, 10.378, 12.12], [4.92, 5.536, 10.732], [5.77, 8.999, 10.286], [5.848, 6.997, 8.803], [1.526, 3.075, 6.907], [8.261, 9.441, 5.176], [8.356, 2.852, 10.49], [1.726, 1.472, 6.842], [1.443, 8.588, 12.818], [1.03, 9.933, 12.029], [8.939, 3.014, 5.822], [4.393, 4.19, 6.849], [9.164, 0.213, 7.299], [5.529, 4.785, 5.79], [4.902, 0.829, 10.415], [5.599, 0.946, 6.004], [9.341, 0.075, 5.681], [8.744, 1.094, 14.337], [7.541, 5.536, 7.36], [2.897, 3.779, 6.243], [5.113, 5.609, 13.377], [0.413, 10.182, 5.419], [8.28, 0.438, 8.619], [3.973, 7.573, 12.169], [4.138, 5.215, 8.082], [7.196, 8.347, 5.808], [8.544, 2.19, 11.965], [8.126, 8.318, 11.705], [2.05, 1.051, 9.293], [9.603, 1.583, 13.01], [1.84, 9.928, 9.253], [2.652, 5.302, 12.243], [1.435, 9.415, 7.659], [3.192, 10.084, 5.771], [8.231, 4.339, 5.118], [3.784, 8.696, 14.858], [5.116, 2.912, 7.545], [6.744, 0.899, 8.334], [8.293, 6.723, 9.65], [7.1, 5.345, 5.8], [7.702, 2.66, 6.846], [7.386, 6.855, 8.304], [3.233, 9.361, 9.936], [7.171, 6.848, 5.12], [2.354, 2.592, 9.626], [4.424, 6.191, 9.314], [5.127, 2.45, 10.72], [6.658, 2.934, 10.358], [4.696, 9.985, 9.575], [8.486, 6.778, 11.304], [7.236, 9.426, 10.944], [1.708, 10.411, 6.403], [7.702, 8.119, 7.337], [9.097, 1.572, 5.03], [5.262, 1.389, 15.493], [1.715, 4.626, 14.642], [4.488, 10.1, 8.0], [6.295, 1.896, 7.142], [0.776, 9.582, 10.412], [1.63, 3.166, 10.939], [5.653, 8.899, 5.826], [4.717, 10.113, 6.391], [10.487, 3.394, 6.333], [2.844, 6.56, 9.647], [4.147, 5.967, 12.102], [6.226, 7.98, 13.929], [4.493, 6.472, 23.873], [0.591, 6.57, 20.212], [1.246, 10.769, 16.768], [5.932, 9.975, 22.346], [8.478, 5.521, 16.541], [5.521, 8.085, 17.562], [0.69, 10.334, 20.267], [5.594, 8.924, 15.798], [9.314, 7.739, 19.53], [5.633, 10.62, 14.467], [6.1, 2.874, 20.109], [8.522, 9.522, 19.689], [2.052, 6.474, 23.822], [0.682, 2.974, 22.341], [9.744, 9.974, 23.872], [4.817, 1.225, 22.055], [0.777, 1.878, 18.097], [5.552, 1.245, 18.904], [8.758, 3.398, 19.578], [10.066, 8.224, 22.058], [1.769, 6.498, 18.362], [4.818, 8.223, 22.059], [9.917, 6.912, 15.42], [10.068, 4.725, 22.057], [8.367, 1.771, 16.233], [2.052, 2.975, 23.814], [7.093, 4.874, 17.744], [8.598, 4.723, 23.45], [5.935, 2.974, 22.351], [7.07, 4.641, 19.67], [9.744, 6.474, 23.872], [5.124, 8.06, 19.435], [5.925, 6.407, 20.156], [4.817, 4.723, 22.058], [2.093, 1.222, 21.859], [4.557, 2.66, 12.196], [0.683, 6.475, 22.346], [2.052, 9.978, 23.819], [3.345, 4.722, 23.447], [7.302, 2.977, 23.828], [7.345, 4.72, 21.866], [1.529, 1.752, 15.56], [-0.148, 4.624, 19.732], [9.452, 8.62, 16.429], [7.345, 1.229, 21.866], [0.642, 2.814, 20.336], [7.344, 8.224, 21.865], [4.492, 9.973, 23.87], [3.346, 1.222, 23.444], [9.271, 3.528, 16.211], [5.932, 6.473, 22.348], [8.664, 5.925, 19.987], [3.346, 8.222, 23.448], [7.302, 9.977, 23.819], [7.28, 5.825, 14.985], [2.095, 4.726, 21.86], [2.27, 6.335, 16.523], [8.597, 8.223, 23.449], [9.746, 2.973, 23.87], [10.066, 1.223, 22.054], [7.474, 1.399, 18.107], [10.254, 5.35, 17.787], [4.493, 2.971, 23.873], [8.476, 7.385, 17.687], [3.79, 2.094, 18.996], [2.074, 1.466, 19.629], [7.302, 6.475, 23.821], [10.133, 10.607, 12.492], [0.42, 8.196, 18.284], [2.095, 8.224, 21.864], [0.682, 9.974, 22.345], [8.598, 1.224, 23.449], [0.97, 5.316, 10.474], [2.321, 0.432, 12.342], [7.705, 9.292, 15.672], [5.143, 0.448, 16.884], [9.688, 10.705, 17.018], [1.833, 4.563, 18.74], [4.25, 9.586, 12.773], [9.159, 1.093, 19.669], [10.05, 6.503, 11.619], [1.17, 3.766, 16.566], [7.56, 10.015, 13.818], [9.309, 4.146, 10.311], [3.983, 2.157, 14.98], [5.486, 10.024, 19.981], [1.626, 7.149, 14.565], [0.298, 2.577, 13.294], [6.577, 2.292, 15.671], [2.438, 10.352, 18.356], [3.215, 7.612, 19.243], [2.526, 2.868, 13.306], [1.851, 8.951, 19.646], [0.86, 9.103, 15.678]]}, "run_times": ["melt and quench of 2 cells with the learned potential PET-MAD, 64 runs (166 atoms): 3,061 to 6,061 s each on 4 vCPUs (AMD EPYC, Intel Xeon).", "r²SCAN relaxation, 127 runs (166 atoms): 162 to 914 s each on 16 vCPUs (AMD EPYC, Intel Xeon).", "HSE06 single point, 4 runs (166 atoms): 492 to 948 s each on 16 vCPUs (AMD EPYC, Intel Xeon)."]}